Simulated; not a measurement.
{"formula": "MnI2", "space_group": "P-3m1", "property": "magnetocrystalline anisotropy and orbital moments", "method": {"name": "r²SCAN with spin–orbit coupling, in the projected form, by second variation", "program": "dft", "known_error": "On insulators with first-row d³ or high-spin d⁵ ions in our tests, it missed the measured anisotropy by up to 0.35 meV per magnetic atom. On eight of those in the DFT code, second variation missed by up to 0.13 meV, which was half of that crystal's measured value, and gave the wrong sign for one with a tiny anisotropy. r²SCAN has no unique form for spins that can tilt. On 60 random magnets with small cells, in the DFT code but with older PAW data and coarser k-meshes, the spin–orbit part in its multicollinear form, which we trust less, differed from the projected form's by a median of 21%, and had the other sign for 6. In the projected form, second variation came within 10% of self-consistent runs for 56 of the 58 of those that had both."}, "notes": ["The anisotropy is for 0 K, and includes the dipolar energy. We haven't tested the orbital moments against measurements.", "The remaining notes are on the crystal's structure and ground state.", "In our tests on five chlorides and bromides, the gap in r²SCAN with a U was up to 1.5 eV too narrow.", "With spin–orbit coupling a gap in r²SCAN+U+rVV10 is usually too narrow, so it needn't be nearer the real one than the gap without.", "r²SCAN+U+rVV10 can choose the wrong magnetic order, or give one to a crystal that really has none."], "caution": "Some of these results are doubtful; see the notes after them.", "values": {"anisotropy_constant_MJ_per_m3": -0.16, "anisotropy_energy_meV_per_magnetic_atom": -0.1, "easy_plane_at_right_angles_to": "c", "direction_is_clear_of_the_known_error": false, "orbital_moments_μB": {"spins along c": {"Mn": 0.025, "I": 0.004}, "spins along a": {"Mn": 0.026, "I": 0.005}}}, "structure": {"cell": {"a": 4.144, "c": 6.843}, "sites": [["Mn", "1a", 0, 0, 0], ["I", "2d", "1/3", "2/3", 0.2438]], "relaxed_in": "r²SCAN+U+rVV10 (U = 1.7 eV on Mn)", "starting_structure": "a calculated one from the Materials Project"}, "ground_state": {"method": "r²SCAN+U+rVV10", "program": "dft", "energy_above_hull_meV_per_atom": 0, "magnetic_order": "antiferromagnetic"}, "notes_on_the_results": {"notes": ["In the calculated order, spins are parallel out to 4.14 Å, and opposed in all of the Mn–Mn pairs at 6.84 Å and in none at 7.18 Å. The real crystal's pattern can be another.", "Spin–orbit coupling is added to the collinear state by second variation. In r²SCAN the spin moments within atomic spheres are Mn ±4.57, I ±0.08 μB. This calculation leaves out the U, so its moments and gap differ from the ground state's. Without spin–orbit coupling, and on a rough k-mesh, the gap is about 2.1 eV.", "The spins come out lying in the plane at right angles to c. Along c they cost 0.104 meV per magnetic atom more, so K = −0.164 MJ/m³, to within about 0.004 from the k-points and their smearing. In our tests on insulators semilocal functionals have missed by as much as this K, so which direction is easiest is in some doubt.", "In meV per magnetic atom, the energy along a less that along c is made of +0.041 from spin–orbit coupling in second variation and −0.146 from the dipolar fields between the atoms (without a sample's shape). Half the change in each element's spin–orbit energy is Mn +0.024, I +0.004. That splits what two elements cause together equally between them, and would add up to the first part if second order were exact.", "Orbital moments are means over a site's atoms, projected on orthogonalised (Löwdin) atomic orbitals, in second variation, and positive where parallel to the atom's spin.", "The dipolar part is summed over the spin density of the run without spin–orbit coupling. It leaves out each atom's field on itself, taking an atom to be all the points that lie nearest to it. With touching spheres as the atoms, it would be −0.145 meV per magnetic atom, in place of −0.146.", "In its projected form, r²SCAN sees the spin density only along the direction that is being tested, so a tilt of the spins away from that direction has no exchange field.", "The finest k-mesh has 576 points, with a smearing of 0.05 eV. The directions are compared by their free energies at that smearing. The PAW data and the cutoff, of 528 eV, are the defaults of the DFT code."]}, "run_times": {"this_property": ["r²SCAN single point (6 atoms, 72 k-points, spin-polarised): 19 s on 4 vCPUs (Intel Xeon).", "NumPy and SciPy, dipolar sum over the spin density: 8 s on 4 vCPUs (Intel Xeon).", "r²SCAN single point with force-theorem magnetic anisotropy, continued from the converged state, 2 runs (6 atoms, 72 k-points, spin-polarised): 53 s and 2.1 min (576-point k-mesh for the non-self-consistent bands) on 4 vCPUs (Intel Xeon).", "Together these used 14 vCPU-minutes."]}}